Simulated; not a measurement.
{"material": "amorphous Ga₀.₆Zr₀.₄O₁.₇ on Si", "family": "amorphous insulators on silicon, germanium and other cubic channels", "design": {"channel": "Si", "host": "Ga", "guest": "Zr", "share": 0.4, "nitrogen": 0}, "what": "one cell of amorphous Ga₀.₆Zr₀.₄O₁.₇", "formula": "Ga24Zr16O68", "method": "Quenched from the melt with the learned potential PET-MAD, which also gave the vibrations, and relaxed with its cell in r²SCAN (our DFT code). The gap with vibrations is from one snapshot, so its difference from the gap at rest is noisy. A gap is at Γ. It passes over one filled level for every 20 anions, and up to as many empty ones that are spread over fewer than ten atoms. The optical permittivity is from r²SCAN in VASP.", "check_against_measurements": {"summary": "This method failed its check, against internal photoemission from one group on 12 channels and photoemission from seven groups on silicon. Between channels, a change in the insulator's conduction edge over the channel's valence edge was 0.68 eV off (root mean square), where 0.5 was allowed and predicting no change gives 0.70. A change of insulator was 0.69 eV off for electrons, against 0.64, and 0.87 for holes, against 0.92. Without silica, both were about twice as far off as predicting no change. Against internal photoemission, the conduction edges of insulators other than silica lay 0.5 eV too low on silicon, on average, and 0.5 eV too high on germanium. Barriers for holes were 0.7 eV too high on average, and Al₂O₃'s and HfO₂'s on silicon 0.9 to 2.3 eV too high. Nine of the alloy channels weren't compared, SiGe among them. The channel's gap, which the barrier for electrons subtracts, is unchecked, as are the density, the permittivity and the bonds.", "properties": {}}, "caveats": ["By our own rule, a cell is partly crystallised if its cations' strongest Bragg peak is over half a perfect crystal's. Glassy ones have 0.15 to 0.4 of it, and some lie between.", "The hybrid's gaps of these glasses can miss those of real films by about 2 eV either way. Silica's is 9.9 eV against a measured 8.9 (Afanas'ev and Stesmans, 2000)."], "quench_ps": 14.4, "partly_crystallised": false, "density_g_cm3": 4.888, "optical_permittivity_zz": 3.655, "gap_ev": {"r2scan": 3.669, "hse06": 4.76, "dielectric_dependent_pbe0": 5.732, "dielectric_dependent_pbe0_with_vibrations": 5.444}, "cations": {"Ga": {"anions_around": 4.417, "median_bond_angstrom": 1.874}, "Zr": {"anions_around": 6.562, "median_bond_angstrom": 2.146}}, "largest_force_left_ev_angstrom": 0.029, "structure_from_learned_potential": {"lattice_angstrom": [[11.302, 0.0, 0.0], [0.0, 11.302, 0.0], [0.0, 0.0, 11.302]], "sites_fractional": [["O", 0.0578, 0.2687, 0.3109], ["O", 0.4112, 0.2985, 0.5792], ["Ga", 0.5543, 0.9812, 0.7899], ["O", 0.7943, 0.2161, 0.7056], ["O", 0.5083, 0.6742, 0.4212], ["O", 0.2087, 0.2315, 0.6832], ["O", 0.4633, 0.9331, 0.929], ["O", 0.8795, 0.9401, 0.1686], ["O", 0.3673, 0.8917, 0.3419], ["Ga", 0.5475, 0.748, 0.5614], ["O", 0.853, 0.4014, 0.824], ["Zr", 0.8855, 0.5229, 0.1933], ["O", 0.7674, 0.5644, 0.0682], ["Zr", 0.5978, 0.5179, 0.0623], ["O", 0.4045, 0.1699, 0.3534], ["Zr", 0.1302, 0.1109, 0.9005], ["O", 0.5353, 0.1321, 0.8634], ["Zr", 0.9136, 0.5609, 0.7668], ["Zr", 0.6195, 0.5197, 0.3592], ["O", 0.8287, 0.1871, 0.3308], ["O", 0.7177, 0.016, 0.7205], ["O", 0.9648, 0.6748, 0.2276], ["Zr", 0.6905, 0.323, 0.8376], ["Ga", 0.3684, 0.3166, 0.4252], ["Zr", 0.4945, 0.4468, 0.6605], ["Ga", 0.7539, 0.9427, 0.067], ["O", 0.05, 0.5299, 0.4135], ["O", 0.2546, 0.7582, 0.7744], ["Zr", 0.4711, 0.0264, 0.4648], ["O", 0.5909, 0.9335, 0.3534], ["Ga", 0.6007, 0.6574, 0.8057], ["Ga", 0.3451, 0.1904, 0.2034], ["Zr", 0.0907, 0.7023, 0.3435], ["Ga", 0.4234, 0.0838, 0.9857], ["Ga", 0.1604, 0.0951, 0.6038], ["O", 0.9367, 0.3218, 0.5394], ["O", 0.3977, 0.4735, 0.0633], ["O", 0.7681, 0.6751, 0.804], ["O", 0.3222, 0.0433, 0.1274], ["Ga", 0.2898, 0.899, 0.1955], ["O", 0.0206, 0.0844, 0.5175], ["O", 0.1375, 0.8499, 0.1901], ["Zr", 0.7434, 0.0381, 0.3273], ["Ga", 0.0305, 0.9447, 0.1099], ["O", 0.4436, 0.87, 0.5561], ["O", 0.397, 0.3488, 0.8303], ["O", 0.6328, 0.8418, 0.1117], ["Ga", 0.9427, 0.3013, 0.7109], ["Ga", 0.307, 0.6612, 0.6595], ["O", 0.2349, 0.576, 0.2841], ["Ga", 0.7984, 0.7631, 0.431], ["O", 0.0095, 0.6918, 0.827], ["O", 0.4842, 0.6445, 0.676], ["Ga", 0.8296, 0.0951, 0.8341], ["O", 0.8107, 0.4862, 0.3582], ["O", 0.9539, 0.7404, 0.4603], ["O", 0.6011, 0.8257, 0.7714], ["O", 0.4296, 0.2281, 0.068], ["Zr", 0.0667, 0.2867, 0.1312], ["Ga", 0.3379, 0.3447, 0.9846], ["O", 0.2893, 0.0322, 0.5283], ["O", 0.6252, 0.3524, 0.0004], ["O", 0.1412, 0.0048, 0.7377], ["O", 0.602, 0.4721, 0.5269], ["O", 0.8863, 0.3303, 0.1193], ["O", 0.0566, 0.109, 0.0773], ["Ga", 0.6645, 0.1501, 0.6237], ["Ga", 0.1469, 0.429, 0.3238], ["O", 0.8396, 0.9307, 0.4283], ["O", 0.982, 0.1698, 0.8132], ["O", 0.7094, 0.7788, 0.5719], ["O", 0.6394, 0.1167, 0.468], ["O", 0.2499, 0.3241, 0.2128], ["Ga", 0.9868, 0.9105, 0.5057], ["O", 0.7043, 0.6962, 0.3202], ["Ga", 0.9143, 0.4781, 0.4848], ["Ga", 0.5035, 0.8055, 0.0145], ["O", 0.5045, 0.0676, 0.6481], ["Ga", 0.9611, 0.209, 0.4233], ["O", 0.0566, 0.4613, 0.1718], ["Ga", 0.3676, 0.5125, 0.2189], ["O", 0.5372, 0.6608, 0.9547], ["O", 0.2417, 0.7135, 0.5228], ["O", 0.2155, 0.3623, 0.4631], ["O", 0.123, 0.8787, 0.4209], ["Zr", 0.7864, 0.8392, 0.7356], ["O", 0.6091, 0.4883, 0.8019], ["O", 0.7675, 0.1929, 0.9482], ["Zr", 0.5319, 0.7803, 0.2769], ["O", 0.6537, 0.4023, 0.2131], ["O", 0.4456, 0.4302, 0.3408], ["O", 0.952, 0.8749, 0.6681], ["O", 0.8623, 0.5651, 0.6064], ["Zr", 0.7281, 0.2594, 0.1208], ["O", 0.6903, 0.0823, 0.1532], ["O", 0.4007, 0.7912, 0.1403], ["Ga", 0.1913, 0.3893, 0.6261], ["O", 0.309, 0.4989, 0.6593], ["O", 0.0879, 0.9299, 0.9497], ["Ga", 0.2775, 0.8666, 0.4849], ["O", 0.0545, 0.4289, 0.7096], ["O", 0.8105, 0.9425, 0.9098], ["O", 0.3062, 0.1101, 0.8702], ["Zr", 0.1035, 0.8366, 0.7961], ["O", 0.5843, 0.2823, 0.6974], ["O", 0.5224, 0.6008, 0.2082], ["Zr", 0.3997, 0.2002, 0.7371], ["O", 0.1803, 0.2838, 0.9806]]}, "structure_after_r2scan": {"lattice_angstrom": [[11.207, 0.128, 0.145], [0.128, 11.385, -0.026], [0.145, -0.026, 11.241]], "sites_fractional": [["O", 0.0559, 0.2741, 0.3131], ["O", 0.4086, 0.2975, 0.5796], ["Ga", 0.5616, 0.9786, 0.7882], ["O", 0.7934, 0.2072, 0.7055], ["O", 0.5158, 0.6781, 0.4248], ["O", 0.206, 0.2285, 0.6863], ["O", 0.4753, 0.937, 0.932], ["O", 0.8784, 0.9493, 0.1677], ["O", 0.3718, 0.8937, 0.3416], ["Ga", 0.5508, 0.7509, 0.5681], ["O", 0.8378, 0.3982, 0.8187], ["Zr", 0.8825, 0.5304, 0.1952], ["O", 0.7748, 0.567, 0.0591], ["Zr", 0.6047, 0.5193, 0.0604], ["O", 0.4106, 0.1712, 0.3521], ["Zr", 0.1323, 0.1143, 0.8987], ["O", 0.5411, 0.1349, 0.8606], ["Zr", 0.9081, 0.5568, 0.7737], ["Zr", 0.6222, 0.5224, 0.3631], ["O", 0.8288, 0.187, 0.3238], ["O", 0.7204, 0.0066, 0.7181], ["O", 0.9657, 0.6761, 0.2364], ["Zr", 0.6789, 0.3118, 0.8388], ["Ga", 0.3725, 0.3174, 0.4246], ["Zr", 0.4905, 0.4433, 0.6624], ["Ga", 0.7531, 0.9469, 0.0655], ["O", 0.0549, 0.5318, 0.4235], ["O", 0.2266, 0.7418, 0.7701], ["Zr", 0.473, 0.0261, 0.4633], ["O", 0.5963, 0.9314, 0.3528], ["Ga", 0.5885, 0.6505, 0.8047], ["Ga", 0.3462, 0.1899, 0.2046], ["Zr", 0.0946, 0.7017, 0.3498], ["Ga", 0.4282, 0.0862, 0.9856], ["Ga", 0.1576, 0.0969, 0.6014], ["O", 0.9323, 0.3228, 0.5423], ["O", 0.4016, 0.4739, 0.064], ["O", 0.7523, 0.6584, 0.8024], ["O", 0.3262, 0.0447, 0.1295], ["Ga", 0.292, 0.9022, 0.1972], ["O", 0.0189, 0.0885, 0.5142], ["O", 0.1394, 0.8552, 0.1899], ["Zr", 0.7465, 0.037, 0.3216], ["Ga", 0.0333, 0.9511, 0.1112], ["O", 0.4421, 0.8709, 0.5575], ["O", 0.3944, 0.3446, 0.8302], ["O", 0.6382, 0.8415, 0.1127], ["Ga", 0.937, 0.2993, 0.7129], ["Ga", 0.3, 0.6565, 0.6534], ["O", 0.2346, 0.5747, 0.2848], ["Ga", 0.8033, 0.7618, 0.4269], ["O", 0.9588, 0.7241, 0.8116], ["O", 0.477, 0.6431, 0.6759], ["Ga", 0.8303, 0.0878, 0.829], ["O", 0.8147, 0.4884, 0.3645], ["O", 0.9571, 0.7413, 0.4698], ["O", 0.6012, 0.8196, 0.7685], ["O", 0.4303, 0.2288, 0.0671], ["Zr", 0.0685, 0.2902, 0.1321], ["Ga", 0.3392, 0.3475, 0.988], ["O", 0.2893, 0.0345, 0.5234], ["O", 0.627, 0.351, 0.0067], ["O", 0.1467, 0.0037, 0.735], ["O", 0.6022, 0.471, 0.5291], ["O", 0.8909, 0.3314, 0.1106], ["O", 0.0636, 0.1125, 0.0801], ["Ga", 0.6667, 0.1423, 0.6224], ["Ga", 0.1471, 0.4289, 0.3259], ["O", 0.8428, 0.9282, 0.4196], ["O", 0.9828, 0.1688, 0.8124], ["O", 0.7145, 0.7753, 0.571], ["O", 0.6412, 0.1149, 0.4657], ["O", 0.2509, 0.325, 0.2121], ["Ga", 0.9845, 0.9157, 0.504], ["O", 0.7126, 0.6934, 0.3146], ["Ga", 0.9163, 0.479, 0.4894], ["Ga", 0.5102, 0.8078, 0.0159], ["O", 0.5057, 0.0637, 0.6479], ["Ga", 0.956, 0.2117, 0.4222], ["O", 0.0536, 0.4637, 0.1769], ["Ga", 0.373, 0.5158, 0.2203], ["O", 0.5355, 0.6613, 0.9589], ["O", 0.2477, 0.7123, 0.5139], ["O", 0.2157, 0.3591, 0.4638], ["O", 0.1257, 0.8787, 0.4236], ["Zr", 0.7937, 0.8223, 0.7415], ["O", 0.5941, 0.4803, 0.8086], ["O", 0.7689, 0.1876, 0.9481], ["Zr", 0.5361, 0.7812, 0.2772], ["O", 0.6689, 0.4135, 0.2119], ["O", 0.4499, 0.4309, 0.3411], ["O", 0.9488, 0.894, 0.6661], ["O", 0.8639, 0.5652, 0.6143], ["Zr", 0.735, 0.2593, 0.1213], ["O", 0.6855, 0.0844, 0.1523], ["O", 0.4044, 0.7925, 0.1417], ["Ga", 0.1896, 0.3852, 0.6281], ["O", 0.304, 0.4957, 0.6585], ["O", 0.0828, 0.9363, 0.9476], ["Ga", 0.2809, 0.8673, 0.4855], ["O", 0.0507, 0.4261, 0.7158], ["O", 0.8098, 0.9381, 0.9082], ["O", 0.31, 0.1052, 0.8702], ["Zr", 0.0885, 0.8451, 0.7919], ["O", 0.5831, 0.2785, 0.6914], ["O", 0.5251, 0.6022, 0.2094], ["Zr", 0.3995, 0.1976, 0.7358], ["O", 0.1816, 0.2869, 0.979]]}, "run_times": ["r²SCAN and HSE06 on the channel's crystal in our DFT code (8 atoms): 26 s on 16 vCPUs (Intel Xeon).", "melt, quench and vibrations of the glass with PET-MAD, 6 runs (108 atoms): 845 to 2,530 s each on 4 vCPUs (AMD EPYC, Intel Xeon).", "r²SCAN relaxation of the glass in our DFT code, 6 runs (108 atoms): 100 to 278 s each on 16 vCPUs (AMD EPYC, Intel Xeon).", "levels of the glass in our DFT code, once with HSE06 and twice with dielectric-dependent PBE0, 6 runs (108 atoms): 224 to 487 s each on 16 vCPUs (AMD EPYC, Intel Xeon).", "melt and quench of the insulator on the channel with PET-MAD, 10 runs (231 atoms): 720 to 1,363 s each on 16 vCPUs (AMD EPYC, Intel Xeon).", "r²SCAN relaxation of the stack in our DFT code, 10 runs (231 atoms): 115 to 566 s each on 16 vCPUs (AMD EPYC, Intel Xeon)."]}